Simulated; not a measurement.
{"formula": "Zn2MnSe3", "space_group": "Cc", "property": "band gap and magnetic moments under pressure", "method": {"name": "r²SCAN, from cells of slightly less and more volume with the shape and atoms relaxed, at 0 K", "program": "dft", "known_error": "In our tests of r²SCAN on nine mostly stiff crystals without moments, the gap's dE/d ln V was on average 1.0 eV from the measured one and its dE/dP 7 meV per GPa, though a soft crystal's error per GPa can be many times that, and those tests say nothing of a magnet's slopes."}, "notes": ["The remaining notes are on the crystal's structure and ground state.", "r²SCAN can choose the wrong magnetic order, or give one to a crystal that really has none."], "caution": "The crystal's structure or ground state is in some doubt; see the notes after the results.", "values": {"gap_slope_with_pressure_meV_per_GPa": 61.3, "gap_slope_with_log_volume_eV": -3.72, "least_direct_gap_slope_with_log_volume_eV": -3.72, "log_moment_slope_with_log_volume": 0.13, "hydrostatic_bulk_modulus_GPa": 60.7}, "structure": {"cell": {"a": 7.024, "b": 12.175, "c": 6.989, "beta": 109.31}, "sites": [["Zn", "4a", -0.0001, 0.0835, -0.0004], ["Zn", "4a", 0, 0.2474, 0.5], ["Mn", "4a", 0.0007, 0.4165, 0.9994], ["Se", "4a", 0.1184, 0.0822, 0.3721], ["Se", "4a", 0.1285, 0.2461, 0.8731], ["Se", "4a", 0.1297, 0.412, 0.3807]], "relaxed_in": "r²SCAN", "starting_structure": "a calculated one from the Alexandria database"}, "ground_state": {"method": "r²SCAN", "program": "dft", "energy_above_hull_meV_per_atom": 10, "band_gap_eV": 2.08, "magnetic_order": "antiferromagnetic"}, "notes_on_the_results": {"notes": ["With 2% less and more volume (steps of 0.02 in ln V), and the shape and atoms relaxed, in the same magnetic order, the pressure changes by +1.27 and −1.16 GPa, which is a bulk modulus of 60.7 GPa. Each 1% of volume changes a by 0.33%, b by 0.33% and c by 0.34%, and the angles too.", "The r²SCAN gap changes by +75 meV when squeezed and by −74 meV when stretched, so dE/d ln V is −3.72 eV and dE/dP is 61.3 meV per GPa.", "The gap stays direct, so the least direct gap has nearly the same slope.", "The integral of the spin density's size, which is 0.81 μB per atom, changes by −0.27% when squeezed and by +0.26% when stretched, so d ln m/d ln V is 0.13.", "The remaining notes are on the crystal's structure and ground state.", "Without a U, the gap in r²SCAN of a compound with moments on an open d shell can be several times too narrow."]}, "run_times": {"this_property": ["r²SCAN relaxation in a fixed cell, 9 runs (24 atoms, 80 k-points, spin-polarised): from 78 s (1 step) to 3.5 min (4 steps) on 16 vCPUs (AMD EPYC), summing to 23 min.", "r²SCAN single point with band energies, 3 runs (24 atoms, 80 k-points, spin-polarised): from 87 s (bands at 36 k-points) to 2.6 min (bands at 56 k-points) on 16 vCPUs (AMD EPYC), summing to 6.0 min.", "Together these used 7.6 vCPU-hours."]}}